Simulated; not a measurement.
{"formula": "K2Pb2Ti2O7", "space_group": "P-3", "property": "electric field gradients and quadrupole couplings", "method": {"name": "r²SCAN", "program": "dft", "known_error": "In our tests on 74 crystals, 83 quadrupole couplings of various elements lay typically 10% from the measured ones, and within 25% four times in five, though small ones can be far off."}, "notes": ["The gradients are for atoms at rest. Vzz is the tensor's principal value of largest size. A coupling is the size of eQVzz/h, for the isotope's tabulated quadrupole moment Q (Stone, IAEA, INDC(NDS)-0833, 2021). A site's number counts its element's sites in the structure's order.", "Spin–orbit coupling is left out, which can move the gradients at and beside Pb. In our tests it moved some heavy elements' by next to nothing, and Bi's in Bi₂Se₃ by over half.", "We haven't compared a gradient at Pb with measurement, so the known error doesn't cover it.", "The remaining notes are on the crystal's structure and ground state.", "In a wide-gap oxide of Ti, V, Nb, Ta, Mo or W, the gap in r²SCAN is typically 0 to 15% below the measured edge of absorption, by our tests.", "With spin–orbit coupling a gap in r²SCAN is usually too narrow, so it needn't be nearer the real one than the gap without."], "structure": {"cell": {"a": 5.921, "c": 8.058}, "sites": [["K", "2d", "1/3", "2/3", 0.4255], ["Pb", "2d", "1/3", "2/3", 0.8675], ["Ti", "2c", 0, 0, 0.2293], ["O", "1a", 0, 0, 0], ["O", "6g", 0.1094, 0.33, 0.7029]], "relaxed_in": "r²SCAN", "starting_structure": "a calculated one, made by putting other elements into a structure from the Materials Project or the Crystallography Open Database and relaxing it with the learned potential PET-OMat"}, "values": {"sites": {"K": {"Vzz_1e21_V_per_m2": 0.37, "asymmetry": 0.0, "isotope": "39K", "quadrupole_coupling_size_MHz": 0.544, "highest_NQR_line_MHz": 0.272}, "Pb": {"Vzz_1e21_V_per_m2": -38.7, "asymmetry": 0.0}, "Ti": {"Vzz_1e21_V_per_m2": 3.65, "asymmetry": 0.0, "Vzz_axis": "along c (towards a neighbouring O)", "isotope": "49Ti", "quadrupole_coupling_size_MHz": 21.8, "highest_NQR_line_MHz": 4.67}, "O1": {"Vzz_1e21_V_per_m2": 1.13, "asymmetry": 0.0, "isotope": "17O", "quadrupole_coupling_size_MHz": 0.699, "highest_NQR_line_MHz": 0.21}, "O2": {"Vzz_1e21_V_per_m2": 4.46, "asymmetry": 0.04, "isotope": "17O", "quadrupole_coupling_size_MHz": 2.76, "highest_NQR_line_MHz": 0.827}}}, "ground_state": {"method": "r²SCAN", "program": "dft", "energy_above_hull_meV_per_atom": 0, "magnetic_order": "none"}, "run_times": {"this_property": ["r²SCAN single point with electric field gradients (13 atoms, 192 k-points): 12 s on 4 vCPUs (AMD EPYC)."]}}